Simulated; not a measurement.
{"formula": "Ag2TeS3", "space_group": "Cmc2_1", "property": "orbital make-up of the electronic states", "method": {"name": "r²SCAN+rVV10, with Löwdin's projections of the states", "program": "our DFT code", "known_error": "In our tests on 61 crystals, our DFT code and VASP agreed within 0.05 eV on a centre and 1 point on a share nine times in ten, but another choice of orbitals often changes a share by 10 to 60% of itself, and typically moves a centre by 0.1 eV, or by 0.3 for an early metal's d and 0.7 for a metal's p."}, "notes": ["Our DFT code projects the states on free atoms' orbitals, made orthogonal by Löwdin's method, and our own script averages over energy, so counts and shares are approximate.", "A shell's centre is the mean energy of the middle 80% of its filled states, over all its element's atoms, and its marks are the means around their 10% and 90% points. Its count includes its share of the bonds, so a formally empty shell has one too.", "Energies are from the valence-band top, and states are counted down to −12 eV, or −17 for Te 5s, Te 5p and S 3p. A shell may have gaps between its marks, so its centre is a mean and needn't be a level. Weight in a distant band can pull a mark far out, and the centre too.", "The shares of the highest filled and the lowest empty state are means over any states that are degenerate with them. Those within 0.3 eV can differ, since a flatter band nearby can outweigh that state.", "The rest of the states lies in shells that aren't named, such as most elements' outer s, or in no orbital, as between the atoms. Most metals' empty p shells aren't projected on, so their neighbours' counts and shares take in part of that weight.", "These states are calculated without spin–orbit coupling, which would split Te 5p.", "The remaining notes are on the crystal's structure and ground state.", "r²SCAN+rVV10 puts Cu's and Ag's filled d levels too high, so such a compound's gap is typically 0.6 to 1.1 eV too narrow, and can close."], "caution": "The crystal's structure or ground state is in some doubt; see the notes after the results.", "values": {"filled_shells": {"Ag 4d": {"electrons_per_atom": 9.8, "centre_eV": -3.19, "lower_mark_eV": -4.5, "upper_mark_eV": -1.4}, "Te 5s": {"electrons_per_atom": 1.8, "centre_eV": -12.07, "lower_mark_eV": -15.1, "upper_mark_eV": -5.0}, "Te 5p": {"electrons_per_atom": 3.2, "centre_eV": null, "lower_mark_eV": null, "upper_mark_eV": -2.0}, "S 3p": {"electrons_per_atom": 4.7, "centre_eV": -2.98, "lower_mark_eV": -5.7, "upper_mark_eV": -0.5}}, "shares_within_0.3_eV_of_the_valence_band_top_percent": {"S 3p": 67, "Ag 4d": 26, "Te 5p": 2, "Te 5s": 1, "the rest": 4}, "shares_within_0.3_eV_of_the_conduction_band_bottom_percent": {"S 3p": 41, "Te 5p": 35, "Te 5s": 4, "Ag 4d": 4, "the rest": 16}, "shares_of_the_highest_filled_state_percent": {"S 3p": 70, "Ag 4d": 28, "the rest": 3}, "shares_of_the_lowest_empty_state_percent": {"S 3p": 42, "Te 5p": 33, "Ag 4d": 6, "Te 5s": 3, "the rest": 16}}, "structure": {"cell": {"a": 11.06, "b": 8.575, "c": 6.36}, "sites": [["Ag", "8b", 0.1581, 0.1452, 0], ["Te", "4a", 0, 0.2896, 0.4658], ["S", "4a", 0, 0.3168, 0.838], ["S", "8b", 0.1772, 0.1384, 0.4011]], "relaxed_in": "r²SCAN+rVV10", "starting_structure": "a calculated one from the Alexandria database"}, "ground_state": {"method": "r²SCAN+rVV10", "program": "our DFT code", "energy_above_hull_meV_per_atom": 56, "magnetic_order": "none"}, "notes_on_the_results": {"notes": ["Part of Te 5p lies far down, among the s bands, which pull its lower mark down to −11.8 eV, and can pull its centre too, which comes out at −5.05 eV, so neither is given as a value.", "The remaining notes are on the crystal's structure and ground state.", "The crystal lies 56 meV per atom above another structure of this formula, a measured one (COD 1509712) in space group Cc."]}, "run_times": {"this_property": ["Our DFT code, r²SCAN+rVV10 single point with density of states (12 atoms, 4×4×4 k-mesh, 576-point k-mesh for the density of states): 31 s on 16 vCPUs (AMD EPYC)."]}}